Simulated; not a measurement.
{"formula": "C7H11NO7", "space_group": "P2_1", "property": "electric field gradients and quadrupole couplings", "method": {"name": "r²SCAN+rVV10", "program": "dft", "known_error": "In our tests on 74 crystals, 83 quadrupole couplings of various elements lay typically 10% from the measured ones, and within 25% four times in five, though small ones can be far off."}, "notes": ["The gradients are for atoms at rest. Vzz is the tensor's principal value of largest size. A coupling is the size of eQVzz/h, for the isotope's tabulated quadrupole moment Q (Stone, IAEA, INDC(NDS)-0833, 2021). A site's number counts its element's sites in the structure's order.", "Our tests had no ²H, and no ¹⁴N in a molecule. Where water or a CH₃, NH₃ or NH₄ group turns, a measured coupling is an average, and can be far smaller.", "The remaining notes are on the crystal's structure and ground state.", "In a crystal of molecules, the gap in r²SCAN+rVV10 was typically 35 to 45% narrower than by G₀W₀ in our tests."], "caution": "Some of these results are doubtful; see the notes after them.", "structure": {"cell": {"a": 6.98, "b": 6.244, "c": 10.045, "beta": 96.17}, "sites": [["C", "2a", 0.0153, 0, 0.4989], ["C", "2a", 0.1869, 0.4724, 0.1337], ["C", "2a", 0.1992, 0.4932, 0.5165], ["C", "2a", 0.2894, 0.5903, 0.7615], ["C", "2a", 0.3056, 0.6704, 0.1805], ["C", "2a", 0.3254, 0.535, 0.6233], ["C", "2a", 0.4849, 0.1135, 0.7795], ["H", "2a", 0.0134, 0.5489, 0.7134], ["H", "2a", 0.0785, 0.0557, 0.8387], ["H", "2a", 0.1585, 0.8713, 0.0338], ["H", "2a", 0.1894, 0.3568, 0.2156], ["H", "2a", 0.2488, 0.3972, 0.0498], ["H", "2a", 0.2596, 0.4542, 0.4248], ["H", "2a", 0.2444, 0.7456, 0.2647], ["H", "2a", 0.3023, 0.0141, 0.6359], ["H", "2a", 0.3554, 0.7564, 0.9868], ["H", "2a", 0.3778, 0.9598, 0.0957], ["H", "2a", 0.4776, 0.5312, 0.6094], ["O", "2a", 0.002, 0.036, 0.9133], ["O", "2a", 0.0931, 0.9939, 0.6181], ["O", "2a", 0.1098, 0.0117, 0.3981], ["O", "2a", 0.1171, 0.5847, 0.7977], ["O", "2a", 0.3635, 0.1389, 0.8574], ["O", "2a", 0.4294, 0.6405, 0.8428], ["O", "2a", 0.4515, 0.0377, 0.6584], ["N", "2a", 0.2974, 0.8251, 0.0684]], "relaxed_in": "r²SCAN+rVV10", "starting_structure": "a measured one from the Crystallography Open Database"}, "values": {"sites": {"C1": {"Vzz_1e21_V_per_m2": 3.58, "asymmetry": 0.31}, "C2": {"Vzz_1e21_V_per_m2": 3.47, "asymmetry": 0.61}, "C3": {"Vzz_1e21_V_per_m2": 3.62, "asymmetry": 0.43}, "C4": {"Vzz_1e21_V_per_m2": 3.71, "asymmetry": 0.55}, "C5": {"Vzz_1e21_V_per_m2": 3.24, "asymmetry": 0.24}, "C6": {"Vzz_1e21_V_per_m2": 2.96, "asymmetry": 0.6}, "C7": {"Vzz_1e21_V_per_m2": 3.69, "asymmetry": 0.62}, "H1": {"Vzz_1e21_V_per_m2": 0.99, "asymmetry": 0.46, "isotope": "2H", "quadrupole_coupling_size_MHz": 0.068, "highest_NQR_line_MHz": 0.059}, "H2": {"Vzz_1e21_V_per_m2": 3.82, "asymmetry": 0.11, "isotope": "2H", "quadrupole_coupling_size_MHz": 0.264, "highest_NQR_line_MHz": 0.205}, "H3": {"Vzz_1e21_V_per_m2": 2.68, "asymmetry": 0.02, "isotope": "2H", "quadrupole_coupling_size_MHz": 0.185, "highest_NQR_line_MHz": 0.14}, "H4": {"Vzz_1e21_V_per_m2": 2.67, "asymmetry": 0.06, "isotope": "2H", "quadrupole_coupling_size_MHz": 0.184, "highest_NQR_line_MHz": 0.141}, "H5": {"Vzz_1e21_V_per_m2": 2.61, "asymmetry": 0.06, "isotope": "2H", "quadrupole_coupling_size_MHz": 0.18, "highest_NQR_line_MHz": 0.138}, "H6": {"Vzz_1e21_V_per_m2": 2.86, "asymmetry": 0.05, "isotope": "2H", "quadrupole_coupling_size_MHz": 0.197, "highest_NQR_line_MHz": 0.15}, "H7": {"Vzz_1e21_V_per_m2": 2.55, "asymmetry": 0.06, "isotope": "2H", "quadrupole_coupling_size_MHz": 0.176, "highest_NQR_line_MHz": 0.135}, "H8": {"Vzz_1e21_V_per_m2": 1.41, "asymmetry": 0.19, "isotope": "2H", "quadrupole_coupling_size_MHz": 0.097, "highest_NQR_line_MHz": 0.078}, "H9": {"Vzz_1e21_V_per_m2": 2.3, "asymmetry": 0.05, "isotope": "2H", "quadrupole_coupling_size_MHz": 0.159, "highest_NQR_line_MHz": 0.121}, "H10": {"Vzz_1e21_V_per_m2": 2.75, "asymmetry": 0.04, "isotope": "2H", "quadrupole_coupling_size_MHz": 0.19, "highest_NQR_line_MHz": 0.144}, "H11": {"Vzz_1e21_V_per_m2": 2.75, "asymmetry": 0.06, "isotope": "2H", "quadrupole_coupling_size_MHz": 0.19, "highest_NQR_line_MHz": 0.145}, "O1": {"Vzz_1e21_V_per_m2": -16.2, "asymmetry": 0.98, "isotope": "17O", "quadrupole_coupling_size_MHz": 10.0, "highest_NQR_line_MHz": 2.65}, "O2": {"Vzz_1e21_V_per_m2": -11.9, "asymmetry": 0.62, "isotope": "17O", "quadrupole_coupling_size_MHz": 7.36, "highest_NQR_line_MHz": 2.08}, "O3": {"Vzz_1e21_V_per_m2": -10.9, "asymmetry": 0.82, "isotope": "17O", "quadrupole_coupling_size_MHz": 6.75, "highest_NQR_line_MHz": 1.84}, "O4": {"Vzz_1e21_V_per_m2": 11.3, "asymmetry": 0.24, "isotope": "17O", "quadrupole_coupling_size_MHz": 6.97, "highest_NQR_line_MHz": 2.07}, "O5": {"Vzz_1e21_V_per_m2": -14.3, "asymmetry": 0.12, "isotope": "17O", "quadrupole_coupling_size_MHz": 8.83, "highest_NQR_line_MHz": 2.64}, "O6": {"Vzz_1e21_V_per_m2": -13.7, "asymmetry": 0.37, "isotope": "17O", "quadrupole_coupling_size_MHz": 8.46, "highest_NQR_line_MHz": 2.47}, "O7": {"Vzz_1e21_V_per_m2": 11.7, "asymmetry": 0.16, "isotope": "17O", "quadrupole_coupling_size_MHz": 7.22, "highest_NQR_line_MHz": 2.15}, "N": {"Vzz_1e21_V_per_m2": 2.79, "asymmetry": 0.27, "Vzz_axis": "towards a neighbouring C", "isotope": "14N", "quadrupole_coupling_size_MHz": 1.38, "highest_NQR_line_MHz": 1.13}}}, "ground_state": {"method": "r²SCAN+rVV10", "program": "dft", "energy_above_hull_meV_per_atom": 159, "magnetic_order": "none"}, "notes_on_the_results": {"notes": ["By Löwdin's projections, N's p orbital along the axis of Vzz holds 1.25 electrons, and the two across it 1.42 each on average. These counts move charge from anions to cations, so they compare only between sites with like neighbours, and to about 0.03 electron. In our tests an imbalance of under 0.2 electron followed the gradient poorly.", "Where the asymmetry is near 1, Vzz's sign and axis say little.", "The remaining notes are on the crystal's structure and ground state.", "Its volume ends 8% smaller than in the measured structure from which it began. The calculation leaves out thermal and zero-point expansion."]}, "run_times": {"this_property": ["r²SCAN+rVV10 single point with electric field gradients (52 atoms, 90 k-points): 21 s on 16 vCPUs (AMD EPYC).", "r²SCAN+rVV10 single point (52 atoms, 90 k-points): 35 s on 16 vCPUs (AMD EPYC).", "Together these used 15 vCPU-minutes."]}}